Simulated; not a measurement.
{"formula": "Ba12RhPt5", "space_group": "C2/m", "property": "relaxed structure and formation energy", "method": {"name": "r²SCAN+rVV10", "program": "our DFT code", "known_error": "On layered crystals in our tests, it missed measured formation enthalpies by 0.08 eV per atom and volumes by 1.9% on average. Its competing phases and elements may have used any of our builds. Put on one zero, their energies agreed within 0.13 meV per atom in nine of ten, but about one magnetic run in fifty ended in another state."}, "notes": ["A learned potential took the relaxation's first steps, and DFT finished it. No distortion of lower symmetry was looked for, except any that an order of spins or orbitals brings, so the crystal may be unstable against one.", "The values with spin–orbit coupling rest on a further run, with no atom moved. All the others leave it out. In our tests on six compounds, our DFT code and VASP differed by 0.01 eV per atom on average in the coupling's effect on the formation energy.", "The hull is built from a list of measured and predicted phases of these elements, in the same method. Most of those were relaxed by a learned potential and then loosely by DFT, which in a few left the potential's cell as it was.", "In our tests the cohesive energies of 22 transition metals missed by 0.4 eV per atom on average, and a compound carries its elements' errors in proportion.", "The states at the Fermi level are averaged over about 0.1 eV.", "A label such as Ba1 counts that element's sites, in the structure's order.", "The formation energy is relative to bcc Ba, fcc Rh and fcc Pt.", "Our list of phases has no other structure of this formula, so none was compared."], "values": {"formation_energy_eV_per_atom": -0.588, "energy_above_hull_meV_per_atom": 1, "cohesive_energy_eV_per_atom": 4.1, "band_gap_eV": 0.0, "states_at_fermi_level_per_eV_per_atom": 0.4, "unenhanced_sommerfeld_coefficient_mJ_per_K2_per_mol_of_atoms": 0.94, "density_g_per_cm3": 5.74, "volume_Å3_per_atom": 43.82, "magnetic_order": "none", "formation_energy_with_spin_orbit_eV_per_atom": -0.544, "band_gap_with_spin_orbit_eV": 0.0, "states_at_fermi_level_with_spin_orbit_per_eV_per_atom": 0.4, "dimensions_of_bonding": 2, "is_polar": false, "nearest_neighbours_Å": {"Ba–Rh": 3.04, "Ba–Pt": 3.1}, "neighbours": {"Ba1 and Ba3": "3 Pt at 3.10 to 3.11 Å", "Ba2 and Ba4": "1 Rh at 3.04 Å and 2 Pt at 3.12 Å", "Rh": "6 Ba at 3.04 Å [octahedron, angles 86 to 94°]", "Pt1, Pt2 and Pt3": "6 Ba at 3.10 to 3.12 Å [octahedron, angles 84 to 95°]"}, "lowest_mixture_of_other_formulas": [{"formula": "Ba2Pt", "space_group": "R-3m", "share_of_atoms": 0.833, "formation_energy_eV_per_atom": -0.668, "structure_is_from": "Alexandria"}, {"formula": "Ba3Rh", "space_group": "C2/m", "share_of_atoms": 0.127, "formation_energy_eV_per_atom": -0.191, "structure_is_by_analogy": true}, {"formula": "Ba2Rh3", "space_group": "Cmce", "share_of_atoms": 0.04, "formation_energy_eV_per_atom": -0.186, "structure_is_from": "OQMD"}], "energy_above_that_mixture_meV_per_atom": 1}, "structure": {"cell": {"a": 7.859, "b": 13.6, "c": 14.999, "beta": 100.25}, "sites": [["Ba", "4i", 0.1283, 0, 0.3872], ["Ba", "4i", 0.288, 0, 0.8885], ["Ba", "8j", 0.1282, 0.3334, 0.3861], ["Ba", "8j", 0.2012, 0.163, 0.1115], ["Rh", "2a", 0, 0, 0], ["Pt", "2d", 0, 0.5, 0.5], ["Pt", "4g", 0, 0.3333, 0], ["Pt", "4h", 0, 0.1672, 0.5]], "relaxed_in": "r²SCAN+rVV10", "before_relaxation": {"source": "a calculated one from the Alexandria database", "space_group": "C2/m", "cell": {"a": 8.013, "b": 13.876, "c": 15.07, "beta": 100.35}, "sites": [["Ba", "4i", 0.1283, 0, 0.3867], ["Ba", "4i", 0.2894, 0, 0.8877], ["Ba", "8j", 0.1283, 0.3334, 0.3861], ["Ba", "8j", 0.2016, 0.1636, 0.1123], ["Rh", "2a", 0, 0, 0], ["Pt", "2d", 0, 0.5, 0.5], ["Pt", "4g", 0, 0.3333, 0], ["Pt", "4h", 0, 0.167, 0.5]]}}, "notes_on_the_results": {"notes": ["The strongest bonds, judged by their lengths, form layers, and the shortest contact between those is Ba–Ba at 4.79 Å.", "The relaxed crystal is itself among the listed phases, one from Alexandria.", "No lower state came from starting with parallel spins."]}, "run_times": {"relaxation_and_ground_state": ["The learned potential PET-MAD, first guess at the structure, which DFT may not use (18 atoms): 12 s on 4 vCPUs (AMD EPYC).", "Our DFT code, r²SCAN+rVV10 single point, 4 runs (18 atoms): from 10 s (42 k-points, light settings) to 27 s (42 k-points, spin-polarised, light settings) on 16 vCPUs (AMD EPYC), summing to 89 s.", "Our DFT code, r²SCAN+rVV10 relaxation, 2 runs (18 atoms): 34 s (48 k-points, 6 steps) and 34 s (135 k-points, 2 steps) on 16 vCPUs (AMD EPYC).", "Our DFT code, r²SCAN+rVV10 single point with band energies (18 atoms, 60 k-points, bands at 119 k-points): 54 s on 16 vCPUs (AMD EPYC).", "Our DFT code, r²SCAN+rVV10 single point with density of states (18 atoms, 30 k-points, 240-point k-mesh for the density of states): 28 s on 16 vCPUs (AMD EPYC).", "Our DFT code, r²SCAN+rVV10+SOC single point with density of states (18 atoms, 30 k-points, 240-point k-mesh for the density of states): 73 s on 16 vCPUs (AMD EPYC).", "Together these used 84 vCPU-minutes."]}}